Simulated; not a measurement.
{"formula": "Mg(ClO4)2·4H2O", "space_group": "C2/m", "property": "relaxed structure and formation energy", "method": {"name": "r²SCAN+rVV10", "program": "dft", "known_error": "On molecular and organic crystals with hydrogen in our tests, none with a Hubbard U, it put 14 formation energies 0.1 eV per atom below their measured enthalpies, and made volumes 5% too small, on average. Its competing phases and elements may have used any of our builds. Put on one zero, their energies agreed within 0.13 meV per atom in nine of ten, but about one magnetic run in fifty ended in another state."}, "notes": ["The hull is built from a list of measured and predicted phases of these elements, in the same method. Most of those were relaxed by a learned potential and then loosely by DFT, which in a few left the potential's cell as it was.", "The formation energy leaves out zero-point energy, which matters with so much hydrogen.", "The cohesive energy is relative to free atoms, and not to free molecules.", "A label such as H1 counts that element's sites, in the structure's order.", "The formation energy is relative to hcp Mg, H₂ molecules, Cl₂ molecules and O₂ molecules.", "In a crystal of molecules, the gap in r²SCAN+rVV10 was typically 35 to 45% narrower than by G₀W₀ in our tests."], "structure": {"cell": {"a": 10.872, "b": 7.788, "c": 6.059, "beta": 112.23}, "sites": [["Mg", "2a", 0, 0, 0], ["H", "8j", 0.0483, 0.3303, 0.1342], ["H", "8j", 0.1513, 0.1, 0.7568], ["Cl", "4i", 0.3013, 0, 0.4049], ["O", "4g", 0, 0.2567, 0], ["O", "4i", 0.1268, 0, 0.8252], ["O", "4i", 0.1568, 0, 0.3382], ["O", "4i", 0.3588, 0, 0.6654], ["O", "8j", 0.1587, 0.3483, 0.6836]], "relaxed_in": "r²SCAN+rVV10", "before_relaxation": {"source": "a measured one from the Crystallography Open Database", "space_group": "C2/m", "cell": {"a": 11.48, "b": 8.002, "c": 5.936, "beta": 112.32}, "sites": [["Mg", "2a", 0, 0, 0], ["H", "8j", 0.036, 0.312, 0.121], ["H", "8j", 0.124, 0.099, 0.778], ["Cl", "4i", 0.2974, 0, 0.3935], ["O", "4g", 0, 0.2513, 0], ["O", "4i", 0.1013, 0, 0.7782], ["O", "4i", 0.1627, 0, 0.3207], ["O", "4i", 0.3507, 0, 0.6526], ["O", "8j", 0.1679, 0.3542, 0.6944]]}}, "values": {"formation_energy_eV_per_atom": -0.871, "energy_above_hull_meV_per_atom": 36, "cohesive_energy_eV_per_atom": 3.36, "band_gap_eV": 6.26, "gap_is_direct": true, "least_direct_gap_eV": 6.26, "density_g_per_cm3": 2.06, "volume_Å3_per_atom": 10.32, "magnetic_order": "none", "dimensions_of_bonding": 0, "is_polar": false, "nearest_neighbours_Å": {"H–O": 0.97, "Cl–O": 1.43, "Mg–O": 2.0}, "neighbours": {"Mg": "6 O (2 at 2.00, 2 at 2.03 and 2 at 2.11 Å) [MgO₆ octahedron]", "H1 and H2": "1 O at 0.97 Å, facing 1 O at 1.82 to 1.99 Å (O–H···O 157 to 167°)", "Cl": "4 O (2 at 1.43, 1 at 1.46 and 1 at 1.47 Å)", "O1 and O2": "2 H at 0.97 Å (108° apart) and 1 Mg at 2.00 to 2.03 Å", "O3": "1 Cl at 1.47 Å and 1 Mg at 2.11 Å", "O4 and O5": "1 Cl at 1.43 to 1.46 Å"}, "lowest_mixture_of_other_formulas": [{"formula": "MgCl2·4H2O", "space_group": "Pbcn", "share_of_atoms": 0.652, "formation_energy_eV_per_atom": -1.354, "structure_is_from": "the Materials Project"}, {"formula": "O2", "space_group": "C2/m", "share_of_atoms": 0.348, "formation_energy_eV_per_atom": -0.068, "structure_is_from": "the Materials Project"}], "energy_above_that_mixture_meV_per_atom": 36}, "measured": ["Measured at 348 K: a = 11.480 Å, b = 8.002 Å, c = 5.936 Å and β = 112.32° (Solovyov, Acta Crystallographica B, 2012; COD 2105060). The relaxed volume is 5.9% smaller. In the measured cell, the relaxed fractional coordinates put the farthest atom 0.38 Å from its measured place. One Cl atom's 4 nearest O in the measured crystal lie at a mean of 1.41 Å, and in the relaxed one the same atoms lie at a mean of 1.45 Å. Either the calculation or the measurement may be at fault, since published coordinates are often much less sure than the cell.", "Measured on Mg(ClO4)2(H2O)4 (phase not stated): formation enthalpy -1836.3 kJ/mol (298 K).", "Measured on Mg(ClO4)2(H2O)4 (phase not stated): formation enthalpy -439.1 kcal/mol (298 K).", "Measured on Mg(ClO4)2(H2O)4 (phase not stated): formation enthalpy -438.6 kcal/mol, or -0.8269 eV/atom.", "Measured: volume 10.97 Å³/atom (348 K, diffraction)."], "notes_on_the_results": {"notes": ["DFT reaches this structure both by itself and after a learned potential has taken the relaxation's first steps. No distortion of lower symmetry was looked for, except any that an order of spins or orbitals brings, so the crystal may be unstable against one.", "Its volume ends 6% smaller than in the measured structure from which it began. The calculation leaves out thermal and zero-point expansion.", "Through its 6 O, Mg shares corners with 2 Cl. Through its 4 O, Cl shares a corner with 1 Mg.", "The strongest bonds, judged by their lengths, form separate MgH₈Cl₂O₁₂ groups, and the shortest contact between those is H–O at 1.82 Å. Between atoms other than H it is O–O at 2.77 Å.", "No other structure of this formula was found to lie lower.", "No moments survive from a start with parallel spins.", "The band gap is direct, at Γ."]}, "run_times": {"relaxation_and_ground_state": ["r²SCAN+rVV10 single point, 2 runs (23 atoms, 36 k-points, spin-polarised): 6 to 8 s each on 16 vCPUs (AMD EPYC).", "r²SCAN+rVV10 relaxation, 3 runs (23 atoms): from 7 s (175 k-points, 2 steps) to 15 s (36 k-points, 12 steps) on 16 vCPUs (AMD EPYC), summing to 33 s.", "r²SCAN+rVV10 single point with band energies (23 atoms, 36 k-points, bands at 86 k-points): 8 s on 16 vCPUs (AMD EPYC).", "r²SCAN+rVV10 single point with band energies (23 atoms, 36 k-points, bands at 5 k-points): 10 s on 4 vCPUs (AMD EPYC).", "Together these used 15 vCPU-minutes."]}}